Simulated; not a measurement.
{"formula": "Ca3Zn3Te2O12", "space_group": "Ia-3d", "property": "point defect", "of": {"defect": "Te on Zn's site"}, "method": {"name": "HSE06 supercell at one k-point, with the atoms held where r²SCAN left them after a search in PBEsol, and corrected for its size", "program": "VASP 6.6.1, with our DFT code for the band gap and the permittivities, and pydefect 0.10.1 for the correction"}, "notes": ["Only the nearest neighbours are listed, so longer bonds may be left out.", "The remaining notes are on the crystal's structure and ground state.", "The gap in r²SCAN is typically 20 to 30% too narrow, by our tests."], "caution": "Some of these results are doubtful; see the notes after them.", "structure": {"cell": {"a": 12.575}, "sites": [["Ca", "24c", 0.125, 0, 0.25], ["Zn", "24d", 0.375, 0, 0.25], ["Te", "16a", 0, 0, 0], ["O", "96h", 0.0268, 0.0499, 0.6429]], "relaxed_in": "r²SCAN", "starting_structure": "a measured one from the Crystallography Open Database"}, "values": {"host_band_gap_eV": 4.23, "stable_charges": [4, 2, 1, 0], "further_charges_may_be_stable": true, "transition_levels": [{"charges": "+4/+2", "above_valence_band_eV": 0.84, "below_conduction_band_eV": 3.39}, {"charges": "+2/+1", "above_valence_band_eV": 2.99, "below_conduction_band_eV": 1.24}, {"charges": "+1/0", "above_valence_band_eV": 3.42, "below_conduction_band_eV": 0.81}]}, "ground_state": {"method": "r²SCAN", "program": "our DFT code", "energy_above_hull_meV_per_atom": 0, "magnetic_order": "none"}, "notes_on_the_results": {"notes": ["Charges from +4 to 0 were calculated, in a supercell of 80 atoms whose images lie 10.9 Å apart. There, at one mean-value k-point, away from Γ, VASP relaxed 16 defect structures with PBEsol, and then, with r²SCAN, the best at each charge that the defect held. A relaxation stops, often at its first step in the second functional, once it is predicted to gain under 4 meV more in the first or 8 meV in the second, and that gain is counted. One that runs out of steps may have up to 50 meV left. The size correction (after Kumagai and Oba) uses a static permittivity of 10.1.", "VASP then ran HSE06 on five of the defect's structures and on the perfect cell, with the atoms held. Those are the states that were stable in r²SCAN or might become so, and the hybrid hasn't tested any other charge. The valence-band top is the perfect cell's highest level, moved by r²SCAN's step from its k-point to the true top, and the gap of 4.2 eV is HSE06's by our DFT code. These values leave out spin–orbit coupling, which hardly changes the ground state's gap.", "As the Fermi level rises through the gap, the defect's charge goes from +4 to +2, then +1, then 0. (+4/+2) lies 0.84 eV above the valence-band top and 3.39 eV below the conduction-band bottom. It takes more than one electron at once (negative U), and there the charge +3 lies 0.12 eV higher. (+2/+1) lies 2.99 eV above the valence-band top and 1.24 eV below the conduction-band bottom. (+1/0) lies 3.42 eV above the valence-band top and 0.81 eV below the conduction-band bottom. No negative state was found to be stable in the gap.", "Counting from the valence-band top, the study from r²SCAN's energies, in the same gap, has (+4/+2) at 0.88 eV; (+2/+1) at 2.96 eV; (+1/0) at 3.45 eV.", "At a charge of +4, it has 5 O at 1.82 to 2.05 Å, where Zn had 4 O at 1.93 Å, and lies 0.4 Å off the site, and one O atom has moved 1.0 Å towards the defect's site. At a charge of +2, it has 4 O at 1.92 to 2.03 Å, where Zn had 4 O at 1.93 Å, and lies 0.4 Å off the site. At a charge of +1, with one unpaired electron and 85% of the atoms' spin on one Te and four O, it has 4 O at 1.84 to 2.04 Å, where Zn had 4 O at 1.93 Å, and lies 0.6 Å off the site. At a charge of 0, it has 3 O at 2.03 to 2.14 Å, where Zn had 4 O at 1.93 Å (of which 1 O is now 2.70 Å away), and lies 0.7 Å off the site.", "No run was made at a negative charge, since the search stops where PBEsol shows no level of the defect's own for more electrons, so such a state isn't ruled out.", "HSE06 often makes so wide a gap too narrow, by a few tenths of an eV or, in the widest, by over 2 eV, so levels may lie further from one edge or both than is given, and one just inside the true gap may be missed."], "on_the_method": {"known_error": "This sort of defect wasn't checked systematically, but donors' levels deeper than 0.1 eV were 0.3 eV from measured ones on average, and anion vacancies' 0.5 eV."}}, "run_times": {"this_property": ["Our DFT code, r²SCAN single point (80 atoms, 3×3×3 k-mesh): 11 s on 16 vCPUs (AMD EPYC).", "Our DFT code, HSE06 single point (80 atoms, 2×2×2 k-mesh): 2.8 min on 32 vCPUs (AMD EPYC).", "Our DFT code, r²SCAN single point with band energies (80 atoms, 3×3×3 k-mesh, bands at 4 k-points): 17 s on 16 vCPUs (AMD EPYC).", "Our DFT code, r²SCAN DFPT Γ-point phonons, permittivity and Born charges with their ground state (80 atoms, 3×3×3 k-mesh, further k-points of its own for the field's response): 24 min on 16 vCPUs (Intel Xeon).", "pydefect, finite-size charge corrections, 21 runs: 2 to 4 s each on 4 vCPUs, summing to 45 s.", "Its runs, timed or not, include those on the perfect crystal, and the semilocal search for the defect's structures."]}}